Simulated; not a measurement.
{"formula": "Pt3AuSn6", "space_group": "R-3m", "property": "electric field gradients and quadrupole couplings", "method": {"name": "r²SCAN", "program": "dft", "known_error": "These runs use's own PAW data, which differ from the ground state's."}, "notes": ["The gradients are for atoms at rest. Vzz is the tensor's principal value of largest size. A coupling is the size of eQVzz/h, for the isotope's tabulated quadrupole moment Q (Stone, IAEA, INDC(NDS)-0833, 2021). A site's number counts its element's sites in the structure's order.", "Spin–orbit coupling is left out, which can move the gradients at and beside Pt, Au and Sn. In our tests it moved some heavy elements' by next to nothing, and Bi's in Bi₂Se₃ by over half."], "structure": {"cell": {"a": 4.444, "c": 39.057}, "sites": [["Pt", "3a", 0, 0, 0], ["Pt", "6c", 0, 0, 0.4293], ["Au", "3b", 0, 0, 0.5], ["Sn", "6c", 0, 0, 0.0733], ["Sn", "6c", 0, 0, 0.2046], ["Sn", "6c", 0, 0, 0.3591]], "relaxed_in": "r²SCAN", "starting_structure": "a guess, made by putting other elements into another crystal's structure, and relaxing or resizing it with learned potentials"}, "values": {"sites": {"Pt1": {"Vzz_1e21_V_per_m2": -0.34, "asymmetry": 0.0}, "Pt2": {"Vzz_1e21_V_per_m2": -1.38, "asymmetry": 0.0}, "Au": {"Vzz_1e21_V_per_m2": -25.4, "asymmetry": 0.0, "Vzz_axis": "along c (towards a neighbouring Pt)", "isotope": "197Au", "quadrupole_coupling_size_MHz": 336, "highest_NQR_line_MHz": 168}, "Sn1": {"Vzz_1e21_V_per_m2": 5.99, "asymmetry": 0.0}, "Sn2": {"Vzz_1e21_V_per_m2": 7.82, "asymmetry": 0.0}, "Sn3": {"Vzz_1e21_V_per_m2": 1.37, "asymmetry": 0.0}}}, "ground_state": {"method": "r²SCAN", "program": "dft", "energy_above_hull_meV_per_atom": 2, "magnetic_order": "none"}, "notes_on_the_results": {"notes": ["By Löwdin's projections in the DFT code, Au's d orbitals hold 9.64 electrons, and dxy + dx²−y² − (dxz + dyz)/2 − dz² is +0.02, with z along the axis of Vzz. These counts move charge from anions to cations, so they compare only between sites with like neighbours, and to about 0.03 electron. A positive imbalance makes Vzz more positive, but uneven p orbitals, which aren't counted, often outweigh it.", "The gradient at Pt1 and Pt2 is what is left of large parts that cancel.", "The gradient at Au is less sure than the known error says. Those of linear gold(I) were 11 to 38% too small, and those of square-planar gold(III) up to 1.9 mm/s off, most of all where the measured one is near zero.", "At Pt1, Pt2, Sn1, Sn2 and Sn3, a coarser mesh of k-points may change the gradient by up to a quarter, or by 0.04 × 10²¹ V/m² where it is small.", "We haven't compared a gradient at Pt1 and Pt2 with measurement, so the known error doesn't cover it."]}, "run_times": {"this_property": ["r²SCAN single point with electric field gradients (10 atoms, 2,000 k-points): 90 s on 4 vCPUs (Intel Xeon).", "r²SCAN single point with electric field gradients on a coarser k-mesh as a check (10 atoms, 784 k-points): 76 s on 4 vCPUs (Intel Xeon).", "r²SCAN single point (10 atoms, 432 k-points): 28 s on 4 vCPUs (AMD EPYC).", "Together these used 13 vCPU-minutes."]}}